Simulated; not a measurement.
{"formula": "Fe3RuIr4", "space_group": "Pmma", "property": "Mössbauer parameters", "of": {"nucleus": "193Ir"}, "method": {"name": "r²SCAN", "program": "dft", "known_error": "These runs use the DFT code's usual PAW data, as the ground state did."}, "notes": ["The hyperfine field rests on the calculated magnetic order, leaves out its orbital and dipolar parts, which can be as large, and isn't given as a value. It has hardly been tested at this nucleus, and may be several times off.", "Spin–orbit coupling is left out, which can move the gradients at and beside Ir. In our tests it moved some heavy elements' by next to nothing, and Bi's in Bi₂Se₃ by over half.", "The gradients are those of the magnetic state, whose order, uneven filling of the orbitals or slight distortion can give a site a gradient or an asymmetry that the structure's symmetry forbids.", "The remaining notes are on the crystal's structure and ground state.", "r²SCAN puts the magnetic metals Cr, Fe and Co too low in energy beside many of their compounds, so one that has been made can seem unstable, most of all where that element is among its competing phases.", "r²SCAN can give a metal moments that are too large, or that the real one lacks, and can choose the wrong order."], "caution": "Some of these results are doubtful; see the notes after them.", "values": {"sites": {"Ir1": {"isomer_shift_mm_per_s": 0.64, "quadrupole_splitting_mm_per_s": 1.48, "Vzz_1e21_V_per_m2": 9.54, "asymmetry": 0.2, "Vzz_axis": "at 53° to its shortest bond (to Fe)", "contact_hyperfine_field_T": null}, "Ir2": {"isomer_shift_mm_per_s": 0.67, "quadrupole_splitting_mm_per_s": 0.96, "Vzz_1e21_V_per_m2": 6.23, "asymmetry": 0.15, "Vzz_axis": "at 45° to its shortest bond (to Fe)", "contact_hyperfine_field_T": null}}, "mean_isomer_shift_mm_per_s": 0.66}, "structure": {"cell": {"a": 8.67, "b": 5.442, "c": 4.555}, "sites": [["Fe", "2a", 0, 0, 0], ["Fe", "2e", 0.25, 0, 0.3592], ["Fe", "2f", 0.25, 0.5, 0.3453], ["Ru", "2b", 0, 0.5, 0], ["Ir", "4h", 0, 0.2486, 0.5], ["Ir", "4k", 0.25, 0.2459, 0.8559]], "relaxed_in": "r²SCAN", "starting_structure": "a calculated one from the Alexandria database"}, "ground_state": {"method": "r²SCAN", "program": "dft", "energy_above_hull_meV_per_atom": 71, "magnetic_order": "antiferromagnetic", "kind_of_order_is_decided_in_this_method": false}, "notes_on_the_results": {"notes": ["The parameters are for atoms at rest. Velocities are for the γ ray of 73 keV. The splitting has the sign of eQVzz, for the ground level's tabulated quadrupole moment Q of +751 mb (Stone, IAEA, INDC(NDS)-0833, 2021). A site's number counts its element's sites in the structure's order.", "At Ir1, a coarser mesh of k-points changes the quadrupole splitting by 0.09 mm/s.", "At Ir1 the calculation gives a contact hyperfine field of zero.", "At Ir2 the calculation gives a contact hyperfine field of size 3.9 T.", "By Löwdin's projections in the DFT code, Ir1's d orbitals hold 8.01 electrons, and dxy + dx²−y² − (dxz + dyz)/2 − dz² is −0.03, with z along the axis of Vzz; Ir2's d orbitals hold 8.00 electrons, and dxy + dx²−y² − (dxz + dyz)/2 − dz² is −0.10, with z along the axis of Vzz. These counts move charge from anions to cations, so they compare only between sites with like neighbours, and to about 0.03 electron. A positive imbalance makes Vzz more positive, but uneven p orbitals, which aren't counted, often outweigh it.", "The isomer shift is against Ir metal, from the density at the nucleus by a straight line that is fitted to the measured shifts of 7 sites. So few sites make the known error itself unsure, and five of them are complex ions, which we calculated in salts of our own choice.", "The remaining notes are on the crystal's structure and ground state.", "The magnetic order is undecided, since the lowest states are too close to rank with confidence."]}, "run_times": {"this_property": ["r²SCAN single point with electric field gradients (32 atoms, 224 k-points, spin-polarised): 4.3 min on 16 vCPUs (Intel Xeon).", "r²SCAN single point with electric field gradients on a coarser k-mesh as a check (32 atoms, 128 k-points, spin-polarised): 3.4 min on 16 vCPUs (Intel Xeon).", "r²SCAN single point (32 atoms, 224 k-points, spin-polarised): 2.5 min on 16 vCPUs (Intel Xeon).", "Together these used 2.7 vCPU-hours."]}}